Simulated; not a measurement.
{"formula": "Ti2MoSn", "space_group": "P4/mmm", "property": "plasma frequency and Fermi velocity", "method": {"name": "r²SCAN", "program": "The DFT code and BoltzTraP2 26.3.1", "known_error": "In our tests on 28 metals, its plasma frequencies missed the measured ones by 13% in the median and were mostly too high, most of all in the magnets Fe and FeSn, at 1.7 and 2.6 times the measured."}, "notes": ["BoltzTraP2 interpolated the bands from 684 irreducible k-points. The sums over the Fermi surface are at 300 K, without spin–orbit coupling. The plasma frequency is Drude's, unscreened. All electrons are taken to have one mean free path λ, which isn't calculated. Correlations that make electrons heavier are left out."], "structure": {"cell": {"a": 4.403, "c": 3.52}, "sites": [["Ti", "2e", 0, 0.5, 0.5], ["Mo", "1a", 0, 0, 0], ["Sn", "1c", 0.5, 0.5, 0]], "relaxed_in": "r²SCAN", "starting_structure": "a calculated one from the Alexandria database"}, "values": {"plasma_frequency_eV": 3.3, "rms_fermi_velocity_1e5_m_per_s": 3.87, "resistivity_times_mean_free_path_1e-16_ohm_m2": 18.8, "lowest_plasma_frequency_eV": 3.1, "highest_plasma_frequency_eV": 3.67, "resistivity_times_mean_free_path_along_best_axis_1e-16_ohm_m2": 16.5, "resistivity_times_mean_free_path_along_worst_axis_1e-16_ohm_m2": 20.3}, "ground_state": {"method": "r²SCAN", "program": "dft", "energy_above_hull_meV_per_atom": 60, "magnetic_order": "none"}, "notes_on_the_results": {"notes": ["The plasma frequency is 3.10 eV in the ab plane and 3.67 along c, with a root mean square of 3.30. On their own k-mesh, these sums have 0.47 states per eV and atom at the Fermi level.", "The resistivity times λ is 20.3 × 10⁻¹⁶ Ω m² in the ab plane and 16.5 along c, with a harmonic mean of 18.8.", "The remaining notes are on the crystal's structure and ground state.", "The crystal lies 60 meV per atom above another structure of this formula, one built by analogy with a form of Ti₂NbSn, in space group Cmcm."]}, "run_times": {"this_property": ["r²SCAN single point with band energies, 5 runs (4 atoms, 686 k-points): from 8 s (bands at 273 k-points) to 16 s (bands at 320 k-points) on 4 vCPUs (Intel Xeon), summing to 63 s.", "BoltzTraP2, band interpolation and Boltzmann transport, 3 runs (4 atoms): from 3 s (5 bands, 115 irreducible k-points) to 5 s (5 bands, 684 irreducible k-points) on 4 vCPUs (AMD EPYC), summing to 12 s.", "Together these used 5.0 vCPU-minutes."]}}